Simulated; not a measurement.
{"formula": "Ba3GeP4", "space_group": "Pnma", "property": "band gap", "method": {"name": "HSE06, without phonons or spin–orbit coupling, but for the values that name the coupling", "program": "dft", "known_error": "In our tests on 150 semiconductors to which it gave 1 to 4 eV, HSE06 missed the measured gap by 0.3 eV on average, and was up to about 1 eV too narrow in ionic ones."}, "notes": ["HSE06's band edges were sought on its k-mesh, at points where the ground state's bands lie at or near their edges, and where its own levels pointed to a narrower gap. So a place that symmetry doesn't fix is usually taken from those bands, and is only rough.", "Coordinates of k are in the reciprocal axes of the conventional cell."], "structure": {"cell": {"a": 8.4, "b": 10.746, "c": 9.874}, "sites": [["Ba", "4c", 0.1654, 0.25, 0.0894], ["Ba", "8d", 0.0387, 0.5465, 0.3133], ["Ge", "4c", 0.2733, 0.25, 0.5518], ["P", "4c", 0.0498, 0.25, 0.4169], ["P", "4c", 0.208, 0.25, 0.7749], ["P", "8d", 0.1193, 0.5428, 0.9734]], "relaxed_in": "r²SCAN+rVV10", "starting_structure": "a calculated one from the Alexandria database"}, "values": {"band_gap_eV": 1.15, "gap_type": "indirect", "valence_top_at": "near k = (0.39, 0, 0)", "conduction_bottom_at": "near k = (0, 0, 0.4)", "least_direct_gap_eV": 1.27, "least_direct_gap_at": "near k = (0.28, 0, 0)", "band_gap_with_spin_orbit_eV": 1.15}, "ground_state": {"method": "r²SCAN+rVV10", "program": "dft", "energy_above_hull_meV_per_atom": 37, "band_gap_eV": 0.8, "magnetic_order": "none"}, "notes_on_the_results": {"notes": ["Spin–orbit coupling doesn't change the gap in r²SCAN on this structure, and so is taken not to change HSE06's."]}, "run_times": {"this_property": ["HSE06 single point with band energies (32 atoms, 12 k-points, bands at 10 k-points): 43 s on 32 vCPUs (AMD EPYC).", "r²SCAN single point (32 atoms, 3×3×3 k-mesh): 23 s on 4 vCPUs (AMD EPYC).", "r²SCAN single point (32 atoms, 54 k-points): 12 s on 16 vCPUs (AMD EPYC).", "r²SCAN single point with band energies, 5 runs (32 atoms, 36 k-points): from 12 s (bands at 10 k-points) to 34 s (bands at 54 k-points) on 16 vCPUs (AMD EPYC), summing to 1.8 min.", "r²SCAN+SOC single point with band energies (32 atoms, 24 k-points, with a search for the band edges over many further k-points): 43 s on 16 vCPUs (AMD EPYC).", "Together these used 68 vCPU-minutes.", "Of these, the runs added for a study of the band edges with spin–orbit coupling (methods run: r²SCAN, r²SCAN+SOC) used 45 vCPU-minutes.", "A calculation may also rest on runs that weren't added for it."]}}